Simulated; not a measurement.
{"formula": "Si2(CN2)N2", "space_group": "Aea2", "property": "surface energy and band edges", "of": {"face": "(1 1 0)", "termination": "Si, with N at 0.28 Å beneath it as cut"}, "method": {"name": "r²SCAN on a slab", "program": "dft"}, "notes": ["The cut breaks 8.3 Si–N (1.69 to 1.73 Å) bonds per nm², for the two new faces together.", "The slab is bare and stoichiometric. A learned potential (PET-OMat) chose its cut and starting positions, from which r²SCAN relaxed it, with its middle held.", "The remaining notes are on the crystal's structure and ground state.", "The gap in r²SCAN is typically 20 to 30% too narrow, by our tests."], "caution": "Some of these results are doubtful; see the notes after them.", "structure": {"cell": {"a": 5.469, "b": 13.925, "c": 4.85}, "sites": [["Si", "8b", 0.0971, 0.2023, 0], ["C", "4a", 0, 0, 0.0488], ["N", "8b", 0.0289, 0.0856, 0.0552], ["N", "8b", 0.1257, 0.2281, 0.6544]], "relaxed_in": "r²SCAN", "starting_structure": "a calculated one from the Materials Project", "slab": {"atoms": 98, "thickness_A": 17.8, "surface_cell": {"a": 4.85, "b": 14.96, "gamma": 90.0}}}, "values": {"surface_energy_J_per_m2": null, "ionisation_energy_eV": null, "electron_affinity_eV": null}, "ground_state": {"method": "r²SCAN", "program": "dft", "energy_above_hull_meV_per_atom": 85, "magnetic_order": "none"}, "notes_on_the_results": {"notes": ["More than 3.5 Å below the face, neighbouring atoms move 0.5 Å against each other as the slab relaxes, so it may no longer be a piece of this crystal. So its figures are unreliable, and none is given as a value."], "on_the_method": {"known_error": "None applies, since it gives no value."}}, "run_times": {"this_property": ["The learned potential PET-OMat, first guess at the structure, which DFT may not use (14 atoms): 17 s on 4 vCPUs (AMD EPYC).", "The learned potential PET-OMat, screening and relaxations of candidate slabs, 4 runs (at most 128 atoms): from 2.5 min (1 face) to 9.6 min (13 faces) on 16 vCPUs, summing to 19 min.", "r²SCAN relaxation in a fixed cell, 7 runs (cell with vacuum): from 31 s (28 atoms, 12 k-points, 6 steps) to 21 min (70 atoms, 35 k-points, 15 steps) on 16 vCPUs, summing to 44 min.", "r²SCAN single point, 6 runs: from 7 s (14 atoms, 63 k-points) to 20 s (28 atoms, 6 k-points, cell with vacuum) on 4 vCPUs, summing to 76 s.", "r²SCAN single point, 12 runs: from 16 s (42 atoms, 12 k-points, cell with vacuum) to 5.4 min (70 atoms, 64 k-points, cell with vacuum) on 16 vCPUs, summing to 19 min.", "r²SCAN single point with band energies, 2 runs (cell with vacuum): 57 s (42 atoms, 15 k-points, bands at 29 k-points) and 5.6 min (98 atoms, 10 k-points, bands at 18 k-points) on 16 vCPUs (AMD EPYC).", "r²SCAN single point with band energies (14 atoms, 36 k-points, bands at 1 k-point): 3 s on 4 vCPUs (AMD EPYC).", "HSE06 single point with band energies (14 atoms, 36 k-points, bands at 2 k-points): 41 s on 16 vCPUs (Intel Xeon).", "HSE06 single point, 2 runs (cell with vacuum): 90 s (28 atoms, 6 k-points) and 11 min (42 atoms, 12 k-points) on 16 vCPUs (AMD EPYC).", "Together these used 27 vCPU-hours.", "These runs were for 4 cuts of its faces together."]}}